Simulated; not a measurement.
{"formula": "PbTiO3", "space_group": "P4mm", "property": "self-trapping of a carrier as a small polaron", "of": {"carrier": "electron"}, "method": {"name": "r²SCAN supercell at one k-point, searched from several distortions in PBEsol, with the carrier's self-interaction avoided by taking its energy from an orbital of the distorted, neutral cell and its forces from a run with a twentieth of it, and corrected for the cell's size", "program": "VASP 6.6.1, with our DFT code for the permittivities, and pydefect 0.10.1 for the correction", "known_error": "In 34 cases in oxides and halides, of which only three were free holes, it agreed with measurement on whether a carrier traps itself."}, "notes": ["A starting distortion around a single atom was calculated for Ti, and for no other element.", "The values leave out spin–orbit coupling.", "The remaining notes are on the crystal's structure and ground state.", "The gap in r²SCAN is typically 20 to 30% too narrow, by our tests."], "caution": "Some of these results are doubtful; see the notes after them.", "structure": {"cell": {"a": 3.842, "c": 4.486}, "sites": [["Pb", "1a", 0, 0, 0], ["Ti", "1b", 0.5, 0.5, 0.4515], ["O", "1b", 0.5, 0.5, 0.8397], ["O", "2c", 0.5, 0, 0.3486]], "relaxed_in": "r²SCAN", "starting_structure": "a measured one from the Crystallography Open Database"}, "values": {"trapping_energy_eV": 0.0}, "ground_state": {"method": "r²SCAN", "program": "our DFT code", "energy_above_hull_meV_per_atom": 0, "magnetic_order": "none"}, "notes_on_the_results": {"notes": ["The supercell has 60 atoms, and its images lie 9.7 Å apart. In that cell, at one mean-value k-point, away from Γ, VASP relaxed two starting distortions with PBEsol, and then with r²SCAN the lowest that stayed localised and the likeliest that didn't. In r²SCAN, at that k-point, the undistorted cell's lowest empty orbital is 100% on Ti, counting only what lies within spheres about the atoms, which would miss much of it if it is s-like.", "No self-trapped electron was found. Held on a single Ti (one with 6 O neighbours), it costs 0.03 eV more than a free electron at the conduction-band bottom, and is on the verge of spreading out. So the trapping energy is given as 0, though that cost is within this method's error. A large polaron, wider than the cell, isn't ruled out.", "The remaining notes are on the crystal's structure and ground state.", "Its cell's c ends 8% longer than in the measured structure from which it began, which is beyond the usual error."]}, "run_times": {"this_property": ["Our DFT code, r²SCAN single point, 2 runs (5 atoms): 3 s (150 k-points) and 5 s (588 k-points) on 4 vCPUs (AMD EPYC).", "Our DFT code, r²SCAN DFPT Γ-point phonons, permittivity and Born charges with their ground state (5 atoms, 150 k-points, further k-points of its own for the field's response): 19 s on 4 vCPUs (Intel Xeon 6975P-C).", "pydefect, finite-size charge corrections, 3 runs: 2 to 3 s each on 4 vCPUs, summing to 8 s."]}}